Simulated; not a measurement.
{"formula": "Sr9Cu2Zn4O14", "space_group": "C2/m", "property": "point defect", "of": {"defect": "O vacancy", "site": ["O", "4i", 0.0811, 0, 0.5906]}, "method": {"name": "DD-RSH-CAM supercell at one k-point, with the atoms held where r²SCAN left them after a search in PBEsol, and corrected for its size", "program": "VASP 6.6.1, with our DFT code for the band gap and the permittivities, and pydefect 0.10.1 for the correction", "known_error": "Seven anion vacancies' levels were 0.2 eV from measured ones on average."}, "notes": ["The remaining notes are on the crystal's structure and ground state.", "r²SCAN binds monovalent Cu in oxides too weakly against divalent Cu and the metal, by about 0.1 eV for each Cu atom in our test against measurement. So it makes Cu₂O unstable against CuO and Cu, though the real one is stable.", "r²SCAN puts Cu's and Ag's filled d levels too high, so such a compound's gap is typically 0.8 to 1.5 eV too narrow, and can close."], "caution": "Some of these results are doubtful; see the notes after them.", "structure": {"cell": {"a": 22.109, "b": 3.614, "c": 11.298, "beta": 98.62}, "sites": [["Sr", "2a", 0, 0, 0], ["Sr", "4i", 0.0096, 0, 0.3087], ["Sr", "4i", 0.1866, 0, 0.3977], ["Sr", "4i", 0.1862, 0, 0.7251], ["Sr", "4i", 0.1934, 0, 0.0703], ["Cu", "4i", 0.3933, 0, 0.1238], ["Zn", "4i", 0.3899, 0, 0.7972], ["Zn", "4i", 0.3975, 0, 0.4616], ["O", "4i", 0.0811, 0, 0.5906], ["O", "4i", 0.0936, 0, 0.1437], ["O", "4i", 0.2974, 0, 0.7689], ["O", "4i", 0.3033, 0, 0.4297], ["O", "4i", 0.3095, 0, 0.0986], ["O", "4i", 0.4114, 0, 0.6355], ["O", "4i", 0.4748, 0, 0.1497]], "relaxed_in": "r²SCAN", "starting_structure": "a measured one from the Crystallography Open Database"}, "values": {"host_band_gap_eV": 4.79, "stable_charges": [2, 1, 0, -1, -2], "transition_levels": [{"charges": "+2/+1", "above_valence_band_eV": 2.55, "below_conduction_band_eV": 2.24}, {"charges": "+1/0", "above_valence_band_eV": 2.97, "below_conduction_band_eV": 1.82}, {"charges": "0/-1", "above_valence_band_eV": 4.37, "below_conduction_band_eV": 0.42}, {"charges": "-1/-2", "above_valence_band_eV": 4.74, "below_conduction_band_eV": 0.05}]}, "ground_state": {"method": "r²SCAN", "program": "our DFT code", "energy_above_hull_meV_per_atom": 2, "magnetic_order": "none"}, "notes_on_the_results": {"notes": ["Charges from +2 to −2 were calculated, in a supercell of 87 atoms whose images lie 10.8 Å apart. There, at one mean-value k-point, away from Γ, VASP relaxed 15 defect structures with PBEsol, and then, with r²SCAN, the best at each charge that the defect held. A relaxation stops, often at its first step in the second functional, once it is predicted to gain under 4 meV more in the first or 8 meV in the second, and that gain is counted. One that runs out of steps may have up to 50 meV left. The size correction (after Kumagai and Oba) uses a static permittivity of 12.0 to 13.2 by axis. Of three sites it is on the one that is lowest at a charge of +2, by 0.27 and 2.56 eV in PBEsol. Its other charges were started only there, and on another site its levels may differ. Of the seven sites that O has, only three were calculated.", "VASP then ran DD-RSH-CAM on five of the defect's structures and on the perfect cell, with the atoms held. Those are the states that were stable in r²SCAN or might become so, and the hybrid hasn't tested any other charge. The valence-band top is the perfect cell's highest level, moved by r²SCAN's step from its k-point to the true top, and the gap of 4.8 eV is DD-RSH-CAM's by our DFT code. DD-RSH-CAM's share of exact exchange falls from 100% at short range to 26% at long range, which is the inverse of the crystal's electronic permittivity, and is half way between at 0.4 Å. In our tests DD-RSH-CAM gives Cu₂O its measured gap, but makes those of CuCl, CuBr and CuI 0.5 to 0.8 eV too wide.", "As the Fermi level rises through the gap, the defect's charge goes from +2 to +1, then 0, then −1, then −2. (+2/+1) lies 2.55 eV above the valence-band top and 2.24 eV below the conduction-band bottom. (+1/0) lies 2.97 eV above the valence-band top and 1.82 eV below the conduction-band bottom. (0/−1) lies 4.37 eV above the valence-band top and 0.42 eV below the conduction-band bottom. (−1/−2) lies 4.74 eV above the valence-band top and 0.05 eV below the conduction-band bottom.", "Counting from the valence-band top, the study from r²SCAN's energies, in HSE06's gap of 3.6 eV, has (+2/+1) at 1.79 eV; (+1/0) at 2.07 eV; (0/−1) at 3.38 eV. That puts (+2/+1) 1.84 eV, (+1/0) 1.56 eV and (0/−1) 0.26 eV below HSE06's conduction-band bottom.", "At a charge of +2, its 2 nearest Zn (at first 1.98 Å away) move about 0.45 Å outwards. At a charge of +1, with one unpaired electron and 70% of the atoms' spin on two Zn, four O and two Cu, its 2 nearest Zn (at first 1.98 Å away) move about 0.2 Å outwards. At a charge of 0, its 2 nearest Zn (at first 1.98 Å away) move about 0.1 Å inwards. At a charge of −1, with one unpaired electron and 42% of the atoms' spin on two Zn, its 2 nearest Zn (at first 1.98 Å away) move about 0.15 Å inwards. At a charge of −2, its 2 nearest Zn (at first 1.98 Å away) move about 0.15 Å inwards.", "That near the conduction-band bottom, and at so high a charge, (−1/−2) may not lie in the gap at all, given the error of the correction for the cell's size."]}, "run_times": {"this_property": ["Our DFT code, r²SCAN DFPT permittivity and Born charges with their ground state (29 atoms, 40 k-points, further k-points of its own for the field's response): 59 s on 16 vCPUs (AMD EPYC).", "Our DFT code, RPA@r²SCAN dielectric matrix at one q-point with its ground state (29 atoms, 3 k-points, 1,862 empty bands, 150 eV screening cutoff): 78 s on 16 vCPUs (AMD EPYC).", "Our DFT code, DD-RSH-CAM single point (29 atoms, 40 k-points): 3.6 min on 32 vCPUs (AMD EPYC).", "Our DFT code, DD-RSH-CAM's screened stand-in single point with band energies (29 atoms, 40 k-points, bands at 2 k-points): 6.6 min on 32 vCPUs (Intel Xeon).", "Our DFT code, r²SCAN single point (29 atoms, 40 k-points): 28 s on 4 vCPUs (AMD EPYC).", "Our DFT code, HSE06 single point with band energies (29 atoms, 40 k-points, bands at 2 k-points): 4.3 min on 32 vCPUs (AMD EPYC).", "Our DFT code, r²SCAN single point with band energies (29 atoms, 60 k-points, bands at 4 k-points): 11 s on 16 vCPUs (AMD EPYC).", "Our DFT code, r²SCAN DFPT Γ-point phonons, permittivity and Born charges with their ground state (29 atoms, 40 k-points, further k-points of its own for the field's response): 3.1 min on 16 vCPUs (AMD EPYC).", "pydefect, finite-size charge corrections, 20 runs: 2 to 4 s each on 4 vCPUs, summing to 51 s.", "Its runs, timed or not, include those on the perfect crystal, and the semilocal search for the defect's structures."]}}